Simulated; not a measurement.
{"title": "MeOH replacing Br on (*Si)₂(*SiBr)SiBr, on Si(100)-(2×1), with one Br on each dimer atom", "sort": "exchange of an end group", "process": "chemical etching, by neutral molecules or atoms in a vacuum, with no ions, light or solvent", "equation": "(*Si)₂(*SiBr)SiBr + MeOH(g) → (*Si)₂(*SiBr)Si(OCH₃) + HBr(g)", "notation": "A star marks an atom that is bound to the rest of the solid, a dot a dangling bond, and (g) one molecule or atom in the gas.", "surface": "Si(100)-(2×1), with one Br on each dimer atom.", "molecules": ["MeOH, methanol"], "series": [{"series": "A molecule breaks one of a surface atom's bonds (the proton's relay: none; the surface: Si(100)-(2×1), with one Br on each dimer atom; the site: 1; the bond: to Br; the atom's end groups: Br; the atom's bonds to the solid: 3)", "what_changes": "the etchant", "here": "MeOH"}, {"series": "A molecule breaks one of a surface atom's bonds (the etchant: MeOH; the proton's relay: none; the atom's end groups: Br; the atom's bonds to the solid: 3; the kind of bond: an end group's)", "what_changes": "the surface and its site", "here": "Si(100)-(2×1), with one Br on each dimer atom; site 1; (*Si)₂(*SiBr)SiBr; bond to Br"}, {"series": "A molecule breaks one of a surface atom's bonds (the etchant: MeOH; the proton's relay: none; the surface: Si(100)-(2×1), with one X on each dimer atom; the site: 1; the bond: to X; the atom's end groups: X; the atom's bonds to the solid: 3)", "what_changes": "the halogen X", "here": "Br"}], "method": {"slab": "The slab was cut from the bulk crystal, with 7 atomic layers and an H-capped back. The lowest 2 layers and their H are held. For this record DFT relaxed all but the 32 held atoms of the slab's 80 (Si₅₆H₁₆Br₈), in a periodic cell of 10.87 by 10.87 Å at 90° (1.18 nm²) that is 27.5 Å high. The cell's sides and the held atoms' places were set beforehand, with our DFT code, another plane-wave PAW code.", "dft": "Plane-wave PAW DFT in VASP 6.6.1, with a cutoff of 500 eV, a 2×2 mesh of k-points shifted from Γ by 0.5 and 0.5 of a step, Gaussian smearing of 0.01 eV and a dipole correction. Each gas is one molecule in a box, at the same cutoff. The PAW datasets are VASP's Br_GW, C_GW_new, H_GW, O_GW_new and Si, whose projectors are applied in real space on slabs. Structures were converged on r²SCAN+rVV10's own forces, to 0.03 eV/Å unless a doubt says otherwise, by our optimiser, in which a learned potential only chooses the next point. Each energy is then a single point from a fresh start, with its total moment held at a whole number. Where a closed shell on a slab had orbitals that polarise easily, or a narrow gap, a start with opposed moments was tried too, and a triplet if that won, if the gap was narrow or, in r²SCAN+rVV10, if one atom had filled and empty levels close together. A molecule with a small gap was tried at other total moments. Other methods began from r²SCAN+rVV10's moments, and on a slab kept an open shell's total. The lowest state is given, and that search can miss a lower one. The values in HSE06-D3(BJ), rev-vdW-DF2 and RPBE are such single points on r²SCAN+rVV10's structures, and not those methods' own minima or saddles. RPBE has no dispersion term, so can put a state that dispersion binds, as it does a large adsorbed molecule, far too high. Short launches in RPBE start each run, seed its spins, and print the charges of r²SCAN+rVV10's orbitals, which they then hold still. Their energies and forces, of which VASP can warn, aren't used. HSE06's exact exchange is on VASP's coarser grid (PRECFOCK = Fast), which by an estimate puts about 1% of such cases off by 0.02 to 0.05 eV, or over 10% of a small value.", "search": "Paths were searched with the potential PET-MAD (PET-MAD-S 1.6, learned from r²SCAN without spin), with D3(BJ) added. From 1 choice of reacting atoms it relaxed 102 poses with the bonds half made, tried to climb from 8 of them to saddles, and drove the bonds from 10 other starts, and found 17 paths, repeats included. 4 of the lowest paths were then tried in DFT. The record gives one that runs downhill from the gas if there is one, and otherwise the lowest, preferring those without side reactions. Each saddle has a negative curvature in DFT, and was followed down on both sides. A lower path, or another reaction altogether, may exist. Any barrier between the gas and the path's start wasn't searched for in DFT. Beside those counts, a second search from 28 new starts, with another learned potential, offered DFT two further paths. The lowest product was also sought by a second search, from new starts.", "clusters": "A value “on a cluster” is the slab's in HSE06-D3(BJ), plus the named method's less HSE06-D3(BJ)'s on CH13BrOSi4, which is cut from each structure around the reacting atoms, with H on its 9 cut bonds. A gas is its own cluster. Those runs are PySCF's, all-electron and scalar-relativistic (X2C), with density fitting and no counterpoise correction. The functionals are in x2c-TZVPPall with added diffuse functions, and the VV10 and rVV10 terms are evaluated on densities that were converged without them. CCSD(T) is on restricted Hartree–Fock orbitals in x2c-TZVPPall, with a frozen core, and without the empty natural orbitals that MP2 and HSE06 hardly fill. MP2 adds those orbitals and the step to x2c-QZVPPall with diffuse functions, without extrapolating. Whatever the cluster leaves out, such as most of a molecule's binding by dispersion, stays the hybrid's. As a test of the cut, the change from r²SCAN+rVV10 to HSE06-D3(BJ) in the barrier differs by 0.10 eV between cluster and slab, or 11% of that value. In six steps of deposition, ωB97M-V's values on a cluster lay a mean 0.07 eV (6%) from its values on the whole slab in our DFT code, mostly binding more, and 0.19 eV (25%) for one adsorption.", "zero_point_terms": "They are harmonic, from the vibrations of 11 atoms at and around the reacting bonds, with all the others held. DFT's are from central differences of 0.03 Å, which soften the turning of an X–H, so that a free H₂'s or HF's reads up to about 200i cm⁻¹. "}, "known_errors": ["Where 17 saddles from the same search were set against experiments, mostly for small molecules on silicon and metals, r²SCAN+rVV10's energy from the gas was off by 0.38 eV on average (70% of their mean size), and too low in 16. Against seven measured activation energies of eliminations from silanes, halodisilanes and germanes in the gas, r²SCAN+rVV10 with zero-point terms was off by 0.18 eV on average (8%), and missed our mark on the changes between like reactions (0.28 eV off, or about 100% of their mean size). On those molecules ωB97M-V (7%) and CCSD(T) (5%) met our marks. The highest step of one atom's removal didn't predict the measured activation energies of eight whole etches of Si and SiO₂, and missed our mark. Three of those, all by halogens or their atoms, had a stage for which no path to a stable product was found, and the other five were off by 0.8 eV on average (about 80%). These checks, and any counts of repeated searches, are from calculations in our DFT code, another code. The quickest 26 of 28 steps that were searched afresh in both codes had the same sort of outcome, though in one a search found only a part of the path. Their r²SCAN+rVV10 barriers and other energies differed by a mean 0.018 eV (under 2%), and by at most 0.05 eV but for two reaction energies (0.13 and 0.28 eV), whose searches probably found different products. The other 2 weren't compared.", "In a random 44 steps with a whole barrier, a harder search from another seed moved that by a mean 0.04 eV (3%), and lowered no highest saddle by over 0.05 eV, but in two it found only a barrier 0.3 or 0.5 eV (5 or 48%) higher. Of eight with a partial or stray path, it lowered one by 1.05 eV (75% of those barriers' mean). Of 11 with no barrier, it gave a saddle in one. ", "Energies are electronic ones, extrapolated to no smearing, with no zero-point, thermal or entropy terms and no spin–orbit coupling. They hold for this slab and coverage, and the slab's size wasn't varied for this case."], "reacting_bonds": {"mechanism_searched": "The reacting Si atom gains OCH₃, and the Br atom from which it parts gains H.", "site_and_mechanism": "directly", "bonds_to_form": ["Si49–O82", "Br73–H86"], "bonds_to_break": ["O82–H86", "Si49–Br73"]}, "outcome": "Two saddles were found on the path.", "values": [{"quantity": "barrier", "definition": "The energy of saddle 1 less that of the path's start. It's the path's largest rise from a minimum to a later saddle. Each method takes its own largest such value, among the sound states that it calculated, so in HSE06-D3(BJ), rev-vdW-DF2 and ωB97M-V on a cluster it's from the path's start to saddle 2.", "eV": {"r²SCAN+rVV10": 0.89, "CCSD(T) on a cluster": 0.89, "HSE06-D3(BJ)": 0.94, "rev-vdW-DF2": 0.84, "RPBE": 1.73, "ωB97M-V on a cluster": 0.91}, "agreement": "The slab's 3 methods with dispersion span 0.10 eV, or 11% of r²SCAN+rVV10's value.", "zero_point_term_to_add_eV": {"r²SCAN+rVV10": 0.04}}, {"quantity": "saddle's energy from the gas", "definition": "The energy of saddle 1 less that of the reactants apart. It's negative where the saddle lies below the gas's level. Each method takes its own largest such value, among the sound states that it calculated, so in HSE06-D3(BJ), rev-vdW-DF2 and ωB97M-V on a cluster it's from the reactants apart to saddle 2.", "eV": {"r²SCAN+rVV10": 0.65, "CCSD(T) on a cluster": 0.68, "HSE06-D3(BJ)": 0.72, "rev-vdW-DF2": 0.63, "RPBE": 1.8, "ωB97M-V on a cluster": 0.7}, "agreement": "The slab's 3 methods with dispersion agree on the sign, and span 0.09 eV, or 14% of r²SCAN+rVV10's value. RPBE, without dispersion, has the same sign as r²SCAN+rVV10.", "zero_point_term_to_add_eV": {"r²SCAN+rVV10": 0.05}}, {"quantity": "reverse barrier", "definition": "The energy of saddle 1 less that of the path's end. It's the largest such rise on the way back from the path's end. Each method takes its own largest such value, among the sound states that it calculated, so in HSE06-D3(BJ), rev-vdW-DF2 and ωB97M-V on a cluster it's from the path's end to saddle 2.", "eV": {"r²SCAN+rVV10": 0.79, "CCSD(T) on a cluster": 0.79, "HSE06-D3(BJ)": 0.71, "rev-vdW-DF2": 0.72, "RPBE": 1.52, "ωB97M-V on a cluster": 0.78}, "agreement": "The slab's 3 methods with dispersion span 0.08 eV, or 10% of r²SCAN+rVV10's value.", "zero_point_term_to_add_eV": {"r²SCAN+rVV10": 0.12}}, {"quantity": "largest rise", "definition": "Each method's own largest rise from one state to a later one, between the reactants and the products, among the states that it calculated. In r²SCAN+rVV10 it's from the path's start to saddle 1.", "eV": {"r²SCAN+rVV10": 0.89, "CCSD(T) on a cluster": 0.89, "HSE06-D3(BJ)": 0.94, "rev-vdW-DF2": 0.84, "RPBE": 1.8, "ωB97M-V on a cluster": 0.91}, "agreement": "The slab's 3 methods with dispersion span 0.10 eV, or 11% of r²SCAN+rVV10's value.", "zero_point_term_to_add_eV": {"r²SCAN+rVV10": 0.04}}, {"quantity": "adsorption energy", "definition": "The energy of the path's start less that of the reactants apart. It's negative where the gas binds, before it reacts. Only places near the reacting sites were searched.", "eV": {"r²SCAN+rVV10": -0.24, "CCSD(T) on a cluster": -0.21, "HSE06-D3(BJ)": -0.22, "rev-vdW-DF2": -0.21, "RPBE": 0.07, "ωB97M-V on a cluster": -0.21}, "agreement": "The slab's 3 methods with dispersion agree on the sign, and span 0.03 eV, or 12% of r²SCAN+rVV10's value. RPBE, without dispersion, has the opposite sign to r²SCAN+rVV10.", "zero_point_term_to_add_eV": {"r²SCAN+rVV10": 0.01}}, {"quantity": "reaction energy", "definition": "The energy of the products apart less that of the reactants apart. It's negative where the step releases energy. The surface after was relaxed from this path's end, and may not be in its lowest form.", "eV": {"r²SCAN+rVV10": 0.08, "CCSD(T) on a cluster": 0.13, "HSE06-D3(BJ)": 0.25, "rev-vdW-DF2": 0.11, "RPBE": 0.18, "ωB97M-V on a cluster": 0.15}, "agreement": "The slab's 3 methods with dispersion agree on the sign, and span 0.17 eV. RPBE, without dispersion, has the same sign as r²SCAN+rVV10.", "zero_point_term_to_add_eV": {"r²SCAN+rVV10": -0.1}}, {"quantity": "reaction energy before anything leaves", "definition": "The energy of the path's end less that of the reactants apart.", "eV": {"r²SCAN+rVV10": -0.14, "CCSD(T) on a cluster": -0.1, "HSE06-D3(BJ)": 0.01, "rev-vdW-DF2": -0.09, "RPBE": 0.28, "ωB97M-V on a cluster": -0.08}, "agreement": "The slab's 3 methods with dispersion lie on both sides of zero, and span 0.15 eV, or 107% of r²SCAN+rVV10's value. RPBE, without dispersion, has the opposite sign to r²SCAN+rVV10.", "zero_point_term_to_add_eV": {"r²SCAN+rVV10": -0.07}}, {"quantity": "desorption energy of what leaves", "definition": "The energy of the products apart less that of the path's end. It includes the surface's relaxation afterwards, and no barrier to it was searched for.", "eV": {"r²SCAN+rVV10": 0.23, "CCSD(T) on a cluster": 0.23, "HSE06-D3(BJ)": 0.24, "rev-vdW-DF2": 0.2, "RPBE": -0.11, "ωB97M-V on a cluster": 0.23}, "agreement": "The slab's 3 methods with dispersion agree on the sign, and span 0.04 eV, or 17% of r²SCAN+rVV10's value. RPBE, without dispersion, has the opposite sign to r²SCAN+rVV10.", "zero_point_term_to_add_eV": {"r²SCAN+rVV10": -0.03}}], "rate_constants": {"about": "log₁₀ of rates in s⁻¹ over one saddle at one site, by harmonic transition-state theory. Each takes its method's energies, and r²SCAN+rVV10's quantum vibrations of the atoms that the zero-point terms cover, with those under 50 cm⁻¹ raised to that. The spread is that of the methods with dispersion. It isn't the whole error, since tunnelling, other paths, anharmonic motion and the other atoms' entropy are left out. None is given where a barrier is too low for the theory, or from a molecule that the method binds by under 3kT. They haven't been checked against measurements, and aren't rates of growth or etching.", "tables": [{"of": "From the gas over saddle 1. It's for a free site and an ideal gas at 1 Torr, and holds while adsorbed molecules mostly desorb again. None is given where they would mostly fill the site. In HSE06-D3(BJ), rev-vdW-DF2 and ωB97M-V on a cluster another of the path's rises is larger, so there the step can be slower than this.", "rates": [{"celsius": 25, "log10_per_second": {"r²SCAN+rVV10": -11.3, "CCSD(T) on a cluster": -11.9, "HSE06-D3(BJ)": -11.5, "rev-vdW-DF2": -10.1, "RPBE": -30.9, "ωB97M-V on a cluster": -10.5}, "spread_in_decades": 1.8}, {"celsius": 250, "log10_per_second": {"r²SCAN+rVV10": -6.2, "CCSD(T) on a cluster": -6.6, "HSE06-D3(BJ)": -6.4, "rev-vdW-DF2": -5.5, "RPBE": -17.4, "ωB97M-V on a cluster": -5.8}, "spread_in_decades": 1.1}, {"celsius": 600, "log10_per_second": {"r²SCAN+rVV10": -3.4, "CCSD(T) on a cluster": -3.6, "HSE06-D3(BJ)": -3.5, "rev-vdW-DF2": -3.0, "RPBE": -10.1, "ωB97M-V on a cluster": -3.1}, "spread_in_decades": 0.6}]}, {"of": "From the path's start over saddle 1. The molecule can desorb instead, so this doesn't rank gases by how readily they react. In HSE06-D3(BJ), rev-vdW-DF2 and ωB97M-V on a cluster another of the path's rises is larger, so there the step can be slower than this.", "rates": [{"celsius": 25, "log10_per_second": {"r²SCAN+rVV10": -5.3, "CCSD(T) on a cluster": -5.4, "HSE06-D3(BJ)": -5.2, "rev-vdW-DF2": -3.5, "RPBE": null, "ωB97M-V on a cluster": -4.0}, "spread_in_decades": 1.9}, {"celsius": 250, "log10_per_second": {"r²SCAN+rVV10": 1.1, "CCSD(T) on a cluster": 1.1, "HSE06-D3(BJ)": 1.2, "rev-vdW-DF2": 2.1, "RPBE": null, "ωB97M-V on a cluster": 1.8}, "spread_in_decades": 1.0}, {"celsius": 600, "log10_per_second": {"r²SCAN+rVV10": 4.5, "CCSD(T) on a cluster": null, "HSE06-D3(BJ)": null, "rev-vdW-DF2": null, "RPBE": null, "ωB97M-V on a cluster": null}}]}, {"of": "Backwards from the path's end over saddle 1. The molecule can desorb instead, so this doesn't rank gases by how readily they react. In HSE06-D3(BJ), rev-vdW-DF2 and ωB97M-V on a cluster another of the path's rises is larger, so there the step can be slower than this.", "rates": [{"celsius": 25, "log10_per_second": {"r²SCAN+rVV10": -4.1, "CCSD(T) on a cluster": -4.0, "HSE06-D3(BJ)": -1.7, "rev-vdW-DF2": -2.0, "RPBE": null, "ωB97M-V on a cluster": -2.1}, "spread_in_decades": 2.4}, {"celsius": 250, "log10_per_second": {"r²SCAN+rVV10": 2.2, "CCSD(T) on a cluster": 2.3, "HSE06-D3(BJ)": 3.6, "rev-vdW-DF2": 3.5, "RPBE": null, "ωB97M-V on a cluster": 3.4}, "spread_in_decades": 1.4}]}]}, "notes": ["Where two minima follow each other on the path, the saddle between them wasn't located. They can differ in conformation or in bonding.", "A separate search over sites and conformers found no product of this equation alone that lies more than 0.05 eV below this path's."], "states": {"about": "All of these are r²SCAN+rVV10's, unless a key names another method. An atom's number is its place in the cell, and a bonded neighbour is any atom within about 1.3 times the sum of the covalent radii, which at a saddle can be a mere contact. Energies count from the surface before the step, with any arriving gas far away. An imaginary wavenumber is from DFT's curvature along a direction that the optimiser's model gave, so its size is roughly a lower limit. Stiff vibrations are the harmonic ones above 1300 cm⁻¹, of the atoms around the reacting bonds alone. A slab's gap and edges are those of the whole thin slab at its k-points, surface states and underside included, so they aren't the material's own. Those points omit Γ, so they can overstate even the slab's gap, and serve only to compare states. Where a molecule has no bound empty level, its LUMO is a state of its box. The dipole is the whole cell's, and is positive where its positive end is on top. Bader's charges are left out where their basins were doubtful, and on a slab with covalent bonds between like atoms, where their signs can mislead. Hirshfeld's are on another scale, and are usually several times smaller. ", "in_order": [{"state": "the surface before the step", "is": "a minimum", "lengths_Å": {"Si49–Br73": 2.22}, "bonded_neighbours_Å": {"Si49": "Br73 2.22, Si41 2.35, Si48 2.35, Si52 2.42", "Br73": "Si49 2.22"}, "hirshfeld_charges_e": {"Si49": 0.08, "Br73": -0.07}, "gap_eV": {"r²SCAN+rVV10": 1.48, "HSE06-D3(BJ)": 1.93}, "band_edges_from_the_vacuum_eV": {"r²SCAN+rVV10": {"highest_filled": -5.95, "lowest_empty": -4.47}, "HSE06-D3(BJ)": {"highest_filled": -6.26, "lowest_empty": -4.33}}, "dipole_e_Å": -0.5}, {"state": "the arriving gas", "is": "a molecule of CH₄O", "lengths_Å": {"O82–H86": 0.96}, "stiff_vibrations_per_cm": [1369, 1464, 1487, 1501, 2985, 3039, 3116, 3801], "bonded_neighbours_Å": {"O82": "H86 0.96, C81 1.42", "H86": "O82 0.96"}, "hirshfeld_charges_e": {"O82": -0.24, "H86": 0.16}, "homo_lumo_gap_eV": {"r²SCAN+rVV10": 6.37, "HSE06-D3(BJ)": 7.04}}, {"state": "the path's start", "is": "a minimum", "energy_eV": -0.24, "lengths_Å": {"Si49–O82": 5.04, "Br73–H86": 3.33, "O82–H86": 0.96, "Si49–Br73": 2.22}, "stiff_vibrations_per_cm": [1366, 1459, 1481, 1496, 2966, 3019, 3105, 3747], "bonded_neighbours_Å": {"Si49": "Br73 2.22, Si41 2.35, Si48 2.35, Si52 2.42", "Br73": "Si49 2.22", "O82": "H86 0.96, C81 1.42", "H86": "O82 0.96"}, "hirshfeld_charges_e": {"Si49": 0.07, "Br73": -0.04, "O82": -0.24, "H86": 0.09}, "gap_eV": {"r²SCAN+rVV10": 1.48, "HSE06-D3(BJ)": 1.93}, "dipole_e_Å": -0.6}, {"state": "saddle 1", "is": "a saddle", "energy_eV": 0.65, "lengths_Å": {"Si49–O82": 1.84, "Br73–H86": 2.06, "O82–H86": 1.01, "Si49–Br73": 2.87}, "angles_deg": {"H86–O82–Si49": 102, "Br73–Si49–O82": 69, "O82–H86–Br73": 128, "Si49–Br73–H86": 52}, "stiff_vibrations_per_cm": [1391, 1442, 1464, 1482, 2993, 3056, 3164, 3184], "bonded_neighbours_Å": {"Si49": "O82 1.84, Si48 2.34, Si41 2.36, Si52 2.39, Br73 2.87", "Br73": "Si49 2.87", "O82": "H86 1.01, C81 1.47, Si49 1.84", "H86": "O82 1.01"}, "hirshfeld_charges_e": {"Si49": 0.14, "Br73": -0.15, "O82": -0.1, "H86": 0.11}, "gap_eV": {"r²SCAN+rVV10": 1.48, "HSE06-D3(BJ)": 1.93}, "dipole_e_Å": -0.16}, {"state": "intermediate 1", "is": "a minimum", "energy_eV": 0.43, "lengths_Å": {"Si49–O82": 1.75, "Br73–H86": 1.79, "O82–H86": 1.08, "Si49–Br73": 3.52}}, {"state": "intermediate 2", "is": "a minimum", "energy_eV": 0.43, "lengths_Å": {"Si49–O82": 1.76, "Br73–H86": 1.8, "O82–H86": 1.08, "Si49–Br73": 3.53}}, {"state": "saddle 2", "is": "a saddle", "energy_eV": 0.61, "lengths_Å": {"Si49–O82": 1.66, "Br73–H86": 1.48, "O82–H86": 1.52, "Si49–Br73": 4.07}, "angles_deg": {"H86–O82–Si49": 118, "Br73–Si49–O82": 40, "O82–H86–Br73": 173, "Si49–Br73–H86": 21}, "stiff_vibrations_per_cm": [1464, 1472, 1480, 1881, 3036, 3128, 3148], "bonded_neighbours_Å": {"Si49": "O82 1.66, Si41 2.36, Si48 2.37, Si52 2.42", "Br73": "H86 1.48", "O82": "C81 1.44, Si49 1.66", "H86": "Br73 1.48"}, "hirshfeld_charges_e": {"Si49": 0.17, "Br73": -0.14, "O82": -0.18, "H86": 0.04}, "gap_eV": {"r²SCAN+rVV10": 1.49, "HSE06-D3(BJ)": 1.93}, "dipole_e_Å": -0.39}, {"state": "the path's end", "is": "a minimum", "energy_eV": -0.14, "lengths_Å": {"Si49–O82": 1.63, "Br73–H86": 1.43, "O82–H86": 3.05, "Si49–Br73": 5.76}, "stiff_vibrations_per_cm": [1468, 1469, 1487, 2580, 3015, 3104, 3106], "bonded_neighbours_Å": {"Si49": "O82 1.63, Si48 2.35, Si41 2.37, Si52 2.43", "Br73": "H86 1.43", "O82": "C81 1.43, Si49 1.63", "H86": "Br73 1.43"}, "hirshfeld_charges_e": {"Si49": 0.17, "Br73": -0.07, "O82": -0.23, "H86": 0.06}, "gap_eV": {"r²SCAN+rVV10": 1.49, "HSE06-D3(BJ)": 1.93}, "dipole_e_Å": -0.48}, {"state": "the surface after the step", "is": "a minimum", "lengths_Å": {"Si49–O82": 1.63}, "stiff_vibrations_per_cm": [1469, 1470, 1487, 3013, 3099, 3102], "bonded_neighbours_Å": {"Si49": "O82 1.63, Si48 2.35, Si41 2.37, Si52 2.43", "O82": "C81 1.43, Si49 1.63"}, "hirshfeld_charges_e": {"Si49": 0.17, "O82": -0.23}, "gap_eV": {"r²SCAN+rVV10": 1.48, "HSE06-D3(BJ)": 1.93}, "band_edges_from_the_vacuum_eV": {"r²SCAN+rVV10": {"highest_filled": -5.72, "lowest_empty": -4.24}, "HSE06-D3(BJ)": {"highest_filled": -6.04, "lowest_empty": -4.11}}, "dipole_e_Å": -0.35}, {"state": "the leaving gas", "is": "a molecule of HBr", "lengths_Å": {"Br73–H86": 1.42}, "stiff_vibrations_per_cm": [2652], "bonded_neighbours_Å": {"Br73": "H86 1.42", "H86": "Br73 1.42"}, "hirshfeld_charges_e": {"Br73": -0.08, "H86": 0.08}, "homo_lumo_gap_eV": {"r²SCAN+rVV10": 6.78, "HSE06-D3(BJ)": 7.31}}]}, "structures": {"about": "Positions in Å of the reacting groups and the atoms that hold them, with the vacuum along +z. The minima and saddles are r²SCAN+rVV10's. The slab is periodic in its plane, so two bonded atoms may be printed a cell apart.", "the path's start": "Si41 4.14 6.73 13.71; Si48 1.43 4.01 13.72; Si49 3.23 4.93 14.92; Si52 4.93 3.22 14.93; Br73 2.72 5.45 17.02; C81 1.76 3.16 20.13; O82 2.85 2.62 19.39; H83 1.41 4.11 19.71; H84 0.91 2.46 20.18; H85 2.13 3.33 21.14; H86 2.54 2.46 18.49", "saddle 1": "Si41 4.14 6.73 13.79; Si48 1.46 4.00 13.69; Si49 3.28 4.83 14.89; Si52 5.00 3.16 14.88; Br73 1.08 6.45 15.75; C81 3.83 5.44 17.67; O82 3.02 4.67 16.71; H83 3.44 6.46 17.69; H84 3.74 4.94 18.63; H85 4.86 5.42 17.32; H86 2.07 4.99 16.81", "saddle 2": "Si41 4.13 6.71 13.66; Si48 1.43 4.01 13.84; Si49 3.30 4.93 14.97; Si52 4.97 3.19 14.89; Br73 0.11 5.45 17.44; C81 3.62 5.19 17.76; O82 2.96 5.46 16.51; H83 3.28 5.96 18.46; H84 3.34 4.20 18.12; H85 4.70 5.26 17.64; H86 1.50 5.53 16.94", "the path's end": "Si41 4.12 6.72 13.75; Si48 1.43 4.01 13.69; Si49 3.17 4.93 14.98; Si52 4.92 3.24 14.94; Br73 0.04 5.46 19.78; C81 3.25 5.49 17.70; O82 2.56 5.22 16.47; H83 2.93 6.47 18.06; H84 2.97 4.72 18.42; H85 4.33 5.49 17.57; H86 0.18 5.28 18.38"}, "run_times": ["search for the step's paths with the learned potential PET-MAD and D3(BJ) (86 atoms): 2,249 s on 16 vCPUs (AMD EPYC).", "starts for a second search with the learned potential PET-MAD and D3(BJ) (86 atoms): 326 s on 8 vCPUs (AMD EPYC).", "searches for saddles and their ends with a learned potential, and not DFT (86 atoms): 79 s on one shared H100.", "single points on a second search's paths with the learned potential PET-MAD and D3(BJ) (86 atoms): 78 s on 4 vCPUs (Intel Xeon).", "search for the lowest product with the learned potential PET-MAD and D3(BJ) (86 atoms): 413 s on 16 vCPUs (AMD EPYC).", "first guesses at the step's saddles with the learned potential PET-MAD and D3(BJ) (86 atoms): 401 s on 16 vCPUs (AMD EPYC).", "relaxations with a learned potential, and not DFT (84 atoms): 25 s on one shared H100.", "checks of the proposed structures with the learned potential PET-MAD and D3(BJ) (86 atoms): 39 s on 8 vCPUs (AMD EPYC).", "single points of a molecule or a capped cluster in HSE06-D3(BJ), ωB97M-V, r²SCAN+rVV10, in a triple-zeta basis, in PySCF, 8 runs (2 to 20 atoms): 7 to 213 s each on 8 vCPUs (AMD EPYC).", "CCSD(T) of a molecule or a capped cluster in a triple-zeta basis, with MP2 in a quadruple-zeta one, in PySCF, 4 runs (2 to 18 atoms): 11 to 176 s each on 8 vCPUs (AMD EPYC).", "CCSD(T) of a molecule or a capped cluster in a triple-zeta basis, with MP2 in a quadruple-zeta one, in PySCF, 4 runs (20 atoms): 362 to 511 s each on 16 vCPUs (AMD EPYC)."]}